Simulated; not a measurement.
{"formula": "K2LiAlP2", "space_group": "Ibam", "property": "band gap under pressure", "method": {"name": "r²SCAN, from cells of slightly less and more volume with the shape and atoms relaxed, at 0 K", "program": "dft", "known_error": "In our tests of r²SCAN on nine mostly stiff crystals without moments, the gap's dE/d ln V was on average 1.0 eV from the measured one and its dE/dP 7 meV per GPa, though a soft crystal's error per GPa can be many times that."}, "notes": ["The remaining notes are on the crystal's structure and ground state.", "The gap in r²SCAN is typically 20 to 30% too narrow, by our tests."], "values": {"gap_slope_with_pressure_meV_per_GPa": 65.1, "gap_slope_with_log_volume_eV": -2.02, "least_direct_gap_slope_with_log_volume_eV": -1.94, "hydrostatic_bulk_modulus_GPa": 31.0}, "structure": {"cell": {"a": 6.145, "b": 14.741, "c": 6.092}, "sites": [["K", "8j", 0.2265, 0.1741, 0], ["Li", "4a", 0, 0, 0.25], ["Al", "4b", 0.5, 0, 0.25], ["P", "8j", 0.2207, 0.4114, 0]], "relaxed_in": "r²SCAN", "starting_structure": "a calculated one from the Materials Project"}, "ground_state": {"method": "r²SCAN", "program": "dft", "energy_above_hull_meV_per_atom": 0, "band_gap_eV": 2.28, "magnetic_order": "none"}, "notes_on_the_results": {"notes": ["With 2% less and more volume (steps of 0.02 in ln V), and the shape and atoms relaxed, the pressure changes by +0.66 and −0.58 GPa, which is a bulk modulus of 31.0 GPa. Each 1% of volume changes a by 0.28%, b by 0.47% and c by 0.25%.", "The r²SCAN gap changes by +40 meV when squeezed and by −41 meV when stretched, so dE/d ln V is −2.02 eV and dE/dP is 65.1 meV per GPa.", "The least direct gap changes by +38 meV when squeezed and by −39 meV when stretched, so its dE/d ln V is −1.94 eV and its dE/dP is 62.5 meV per GPa."]}, "run_times": {"this_property": ["r²SCAN relaxation in a fixed cell, 8 runs (12 atoms, 147 k-points): from 7 s (2 steps) to 14 s (3 steps) on 16 vCPUs (AMD EPYC), summing to 79 s.", "r²SCAN single point with band energies, 3 runs (12 atoms, 32 k-points, bands at 36 k-points): 10 to 11 s each on 4 vCPUs (AMD EPYC), summing to 31 s.", "Together these used 23 vCPU-minutes."]}}